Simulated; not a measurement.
{"series": "A molecule breaks one of a surface atom's bonds (the etchant: HF; the proton's relay: a group of the surface; the surface: amorphous Si₃N₄ with 4.3 NH₂ and 4.3 NH per nm²; the site: 2; the bond: to *NH (a back bond); the atom's bonds to the solid: 3)", "what_changes": "the atom's end groups", "about": "These values are gathered from the members' own records, and the series may have further members that aren't given here. A pair of members is compared in the methods that have both. The methods disagree on it if two put it in opposite orders, each by more than any stated margin, and it's otherwise too close to tell if one is within that margin. Signs are counted likewise. A percentage is null where the mean size is within the margin. Agreement between methods doesn't show that they're right.", "quantities": [{"quantity": "the adsorption energy, in eV", "methods_and_checks": ["Plane-wave PAW DFT on slabs in VASP 6.6.1, with no zero-point terms. A learned potential proposed the structures, r²SCAN+rVV10 converged them, and any other method is a single point on those. Where 17 saddles from the same search were set against experiments, mostly for small molecules on silicon and metals, r²SCAN+rVV10's energy from the gas was off by 0.38 eV on average (70% of their mean size), and too low in 16. Against seven measured activation energies of eliminations from silanes, halodisilanes and germanes in the gas, r²SCAN+rVV10 with zero-point terms was off by 0.18 eV on average (8%), and missed our mark on the changes between like reactions (0.28 eV off, or about 100% of their mean size). On those molecules ωB97M-V (7%) and CCSD(T) (5%) met our marks. The highest step of one atom's removal didn't predict the measured activation energies of eight whole etches of Si and SiO₂, and missed our mark. Three of those, all by halogens or their atoms, had a stage for which no path to a stable product was found, and the other five were off by 0.8 eV on average (about 80%). These checks, and any counts of repeated searches, are from calculations in our DFT code, another code. The quickest 26 of 28 steps that were searched afresh in both codes had the same sort of outcome, though in one a search found only a part of the path. Their r²SCAN+rVV10 barriers and other energies differed by a mean 0.018 eV (under 2%), and by at most 0.05 eV but for two reaction energies (0.13 and 0.28 eV), whose searches probably found different products. The other 2 weren't compared. RPBE has no dispersion term, so can put a state that dispersion binds, as it does a large adsorbed molecule, far too high. The methods' agreement is therefore also counted without it."], "members": [{"member": "(NH₂)", "note": "Its own record lists a doubt. Its path starts with one bond already parted, for which no saddle was located. The bond may stay as a dative one, so this is an addition across it. In its adsorbed state a proton is shared or has passed to a base.", "r²SCAN+rVV10": -0.93, "HSE06-D3(BJ)": -0.86, "rev-vdW-DF2": -0.92, "RPBE": -0.54}, {"member": "F", "note": "Its own record lists a doubt. Its path starts with one bond already parted, for which no saddle was located. Its path starts after some of the surface's atoms have changed their bonds, whose barrier wasn't calculated.", "r²SCAN+rVV10": -0.73, "HSE06-D3(BJ)": -0.65, "rev-vdW-DF2": -0.66, "RPBE": -0.33}], "agreement": {"margin": 0.03, "all methods but RPBE": {"on_each_member's_sign": {"agree": 2, "disagree": 0}, "on_each_pair's_order": {"agree": 1, "disagree": 0}}, "all methods": {"on_each_member's_sign": {"agree": 2, "disagree": 0}, "on_each_pair's_order": {"agree": 1, "disagree": 0}}, "HSE06-D3(BJ) against r²SCAN+rVV10": {"on_each_member's_sign": {"agree": 2, "disagree": 0}, "on_each_pair's_order": {"agree": 1, "disagree": 0}, "mean_difference": 0.075, "mean_absolute_difference_as_percent_of_the_mean_size": 9.0, "mean_absolute_difference_in_changes_between_members_as_percent_of_their_mean_size": 5.0}, "rev-vdW-DF2 against r²SCAN+rVV10": {"on_each_member's_sign": {"agree": 2, "disagree": 0}, "on_each_pair's_order": {"agree": 1, "disagree": 0}, "mean_difference": 0.04, "mean_absolute_difference_as_percent_of_the_mean_size": 4.8, "mean_absolute_difference_in_changes_between_members_as_percent_of_their_mean_size": 30.0}, "RPBE against r²SCAN+rVV10": {"on_each_member's_sign": {"agree": 2, "disagree": 0}, "on_each_pair's_order": {"agree": 1, "disagree": 0}, "mean_difference": 0.395, "mean_absolute_difference_as_percent_of_the_mean_size": 47.6, "mean_absolute_difference_in_changes_between_members_as_percent_of_their_mean_size": 5.0}}}]}